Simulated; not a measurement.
{"formula": "Hf2TiB2", "space_group": "Immm", "property": "plasma frequency and Fermi velocity", "method": {"name": "r²SCAN", "program": "The DFT code and BoltzTraP2 26.3.1", "known_error": "In our tests on 28 metals, its plasma frequencies missed the measured ones by 13% in the median and were mostly too high, most of all in the magnets Fe and FeSn, at 1.7 and 2.6 times the measured."}, "notes": ["BoltzTraP2 interpolated the bands from 1178 irreducible k-points. The sums over the Fermi surface are at 300 K, without spin–orbit coupling. The plasma frequency is Drude's, unscreened. All electrons are taken to have one mean free path λ, which isn't calculated. Correlations that make electrons heavier are left out."], "structure": {"cell": {"a": 3.371, "b": 5.066, "c": 8.099}, "sites": [["Hf", "4i", 0, 0, 0.303], ["Ti", "2b", 0, 0.5, 0.5], ["B", "4g", 0, 0.3186, 0]], "relaxed_in": "r²SCAN", "starting_structure": "a calculated one from the Alexandria database"}, "values": {"plasma_frequency_eV": 2.95, "rms_fermi_velocity_1e5_m_per_s": 3.72, "resistivity_times_mean_free_path_1e-16_ohm_m2": 22.5, "lowest_plasma_frequency_eV": 2.53, "highest_plasma_frequency_eV": 3.64, "resistivity_times_mean_free_path_along_best_axis_1e-16_ohm_m2": 15.3, "resistivity_times_mean_free_path_along_worst_axis_1e-16_ohm_m2": 30.9}, "ground_state": {"method": "r²SCAN", "program": "dft", "energy_above_hull_meV_per_atom": 74, "magnetic_order": "none"}, "notes_on_the_results": {"notes": ["The plasma frequency is 3.64 eV along b, 2.54 along a and 2.53 along c, with a root mean square of 2.95. On their own k-mesh, these sums have 0.33 states per eV and atom at the Fermi level.", "The resistivity times λ is 15.3 × 10⁻¹⁶ Ω m² along b, 28.2 along c and 30.9 along a, with a harmonic mean of 22.5."]}, "run_times": {"this_property": ["r²SCAN single point with band energies, 4 runs (5 atoms, 648 k-points): from 10 s (bands at 188 k-points) to 14 s (bands at 320 k-points) on 4 vCPUs (AMD EPYC), summing to 51 s.", "r²SCAN single point with band energies (5 atoms, 648 k-points, bands at 1,178 k-points): 12 s on 16 vCPUs (Intel Xeon).", "BoltzTraP2, band interpolation and Boltzmann transport, 3 runs (5 atoms, 4 bands): from 4 s (188 irreducible k-points) to 11 s (1,178 irreducible k-points) on 4 vCPUs (AMD EPYC), summing to 21 s.", "Together these used 8.0 vCPU-minutes."]}}